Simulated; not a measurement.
{"formula": "Y4Au3Al", "space_group": "Pmm2", "property": "Bader charges", "method": {"name": "r²SCAN, with Bader's analysis of the density", "program": "our DFT code", "known_error": "In our tests on over 100 crystals, our DFT code's and VASP's mean charges of an element differed by 0.01 e in the median, and by about 0.3 e at most, in perchlorates, where our DFT code's match a calculation with all the electrons."}, "notes": ["Sites are numbered by element in the order of the structure's list, and are given only where an element's atoms differ by 0.05 e or more.", "A Bader charge is not an oxidation state: in a salt it's usually smaller, and in an alloy it also counts how the atoms share the space.", "Our own script averages the atoms' charges, and gives any maximum of the density on a bond between two like atoms of a non-metal or metalloid to those atoms.", "Electrons between the atoms, as in an electride, count as an atom's unless the density has a maximum there.", "The values leave out spin–orbit coupling."], "values": {"mean_charges_e": {"Y": 1.68, "Au": -1.93, "Al": -0.91}, "charges_of_unlike_sites_e": {"Y1": 1.57, "Y2": 1.7, "Y3": 1.73, "Y4": 1.7, "Au1": -1.77, "Au2": -1.79, "Au3": -2.23}, "mean_basin_volumes_Å3": {"Y": 16.8, "Au": 32.7, "Al": 27.6}}, "structure": {"cell": {"a": 3.773, "b": 4.575, "c": 11.166}, "sites": [["Y", "1a", 0, 0, 0], ["Y", "1b", 0, 0.5, 0.2941], ["Y", "1c", 0.5, 0, 0.5069], ["Y", "1d", 0.5, 0.5, 0.7827], ["Au", "1a", 0, 0, 0.7313], ["Au", "1b", 0, 0.5, 0.5603], ["Au", "1c", 0.5, 0, 0.2224], ["Al", "1d", 0.5, 0.5, 0.0729]], "relaxed_in": "r²SCAN", "starting_structure": "a calculated one from the Alexandria database"}, "ground_state": {"method": "r²SCAN", "program": "our DFT code", "energy_above_hull_meV_per_atom": 25, "magnetic_order": "none"}, "run_times": {"this_property": ["Our DFT code, r²SCAN single point with Bader charges (8 atoms, 480 k-points): 40 s on 4 vCPUs (AMD EPYC)."]}}